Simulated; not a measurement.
{"formula": "Na3Tl3FeO8", "space_group": "C2/m", "property": "band gap", "method": {"name": "HSE06, without phonons or spin–orbit coupling, but for the values that name the coupling", "program": "dft", "known_error": "In our tests on 44 magnetic insulators of 3d metals, HSE06 missed the measured gap, mostly an edge of absorption, by 0.7 eV on average, and was usually too wide."}, "notes": ["Whether the gap is direct is judged in the zone of the magnetic cell, which is twice as large as the crystal's primitive cell and folds its bands.", "That is with the moments along c, and is only an estimate, since a magnet's band edges may be other states in the two methods.", "The remaining notes are on the crystal's structure and ground state.", "r²SCAN can choose the wrong magnetic order, or give one to a crystal that really has none."], "caution": "The crystal's structure or ground state is in some doubt; see the notes after the results.", "values": {"band_gap_eV": 1.99, "gap_type": "direct", "least_direct_gap_eV": 1.99, "band_gap_with_spin_orbit_eV": 2.0}, "structure": {"cell": {"a": 11.532, "b": 6.506, "c": 6.606, "beta": 124.2}, "sites": [["Na", "2a", 0, 0, 0], ["Na", "4e", 0.25, 0.25, 0], ["Tl", "2d", 0, 0.5, 0.5], ["Tl", "4f", 0.25, 0.25, 0.5], ["Fe", "2c", 0, 0, 0.5], ["O", "4i", 0.2352, 0, 0.7102], ["O", "4i", 0.2646, 0, 0.2743], ["O", "8j", 0.0008, 0.2041, 0.3024]], "relaxed_in": "r²SCAN", "starting_structure": "a calculated one from the Alexandria database"}, "ground_state": {"method": "r²SCAN", "program": "dft", "energy_above_hull_meV_per_atom": 47, "band_gap_eV": 0.67, "band_gap_with_spin_orbit_eV": 0.68, "magnetic_order": "antiferromagnetic", "kind_of_order_is_decided_in_this_method": false}, "notes_on_the_results": {"notes": ["The gap with spin–orbit coupling is HSE06's, plus the 0.01 eV that the coupling adds to the gap in r²SCAN on this structure.", "The remaining notes are on the crystal's structure and ground state.", "The magnetic order is undecided, since the lowest states are too close to rank with confidence.", "The gap depends on the order: in r²SCAN and on the same k-points, another state, with a net moment of 4.0 μB per formula unit, has a gap that is 0.10 eV narrower."]}, "run_times": {"this_property": ["HSE06 single point with band energies (30 atoms, 24 k-points, bands at 3 k-points, spin-polarised): 40 s on 16 vCPUs (AMD EPYC)."]}}